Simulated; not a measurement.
{"formula": "MgScAlS4", "space_group": "Imma", "property": "band gap", "method": {"name": "HSE06, without phonons or spin–orbit coupling, but for the values that name the coupling", "program": "dft", "known_error": "In our tests on 150 semiconductors to which it gave 1 to 4 eV, HSE06 missed the measured gap by 0.3 eV on average, and was up to about 1 eV too narrow in ionic ones."}, "values": {"band_gap_eV": 2.09, "gap_type": "direct", "valence_top_at": "Γ", "conduction_bottom_at": "Γ", "least_direct_gap_eV": 2.09, "band_gap_with_spin_orbit_eV": 2.06}, "structure": {"cell": {"a": 7.319, "b": 7.353, "c": 10.398}, "sites": [["Mg", "4c", 0.25, 0.25, 0.25], ["Sc", "4a", 0, 0, 0], ["Al", "4e", 0, 0.25, 0.6321], ["S", "8h", 0, 0.0058, 0.2465], ["S", "8i", 0.2475, 0.25, 0.0002]], "relaxed_in": "r²SCAN", "starting_structure": "a calculated one from the Alexandria database"}, "ground_state": {"method": "r²SCAN", "program": "dft", "energy_above_hull_meV_per_atom": 30, "band_gap_eV": 1.48, "magnetic_order": "none"}, "notes_on_the_results": {"notes": ["The gap with spin–orbit coupling is HSE06's, less the 0.03 eV that the coupling takes from the gap in r²SCAN on this structure."]}, "run_times": {"this_property": ["HSE06 single point (14 atoms, 4×4×4 k-mesh): 17 s on 16 vCPUs (AMD EPYC).", "r²SCAN+SOC single point with band energies (14 atoms, 45 k-points, with a search for the band edges over many further k-points): 17 s on 16 vCPUs (AMD EPYC).", "Together these used 9.1 vCPU-minutes.", "Of these, the runs added for a study of the band edges with spin–orbit coupling (methods run: r²SCAN+SOC) used 4.5 vCPU-minutes.", "A calculation may also rest on runs that weren't added for it."]}}